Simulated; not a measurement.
{"formula": "SrCdSn2Cl8", "space_group": "P-1", "property": "relaxed structure and formation energy", "method": {"name": "r²SCAN+rVV10", "program": "dft"}, "notes": ["The values with spin–orbit coupling rest on a further run, with no atom moved. All the others leave it out.", "The hull is built from a list of measured and predicted phases of these elements, in the same method. Most of those were relaxed by a learned potential and then loosely by DFT, which in a few left the potential's cell as it was.", "A label such as Cl1 counts that element's sites, in the structure's order.", "Our list of phases has no other structure of this formula, so none was compared.", "The gap of a halide in r²SCAN+rVV10 is typically 25 to 35% too narrow, by our tests."], "structure": {"cell": {"a": 5.995, "b": 6.643, "c": 8.637, "alpha": 90.89, "beta": 91.14, "gamma": 90.44}, "sites": [["Sr", "1a", 0, 0, 0], ["Cd", "1b", 0, 0, 0.5], ["Sn", "2i", 0.521, 0.5096, 0.261], ["Cl", "2i", 0.2083, 0.1853, 0.2751], ["Cl", "2i", 0.2707, 0.1091, 0.7353], ["Cl", "2i", 0.2403, 0.6737, 0.4545], ["Cl", "2i", 0.2602, 0.6439, 0.0374]], "relaxed_in": "r²SCAN+rVV10", "before_relaxation": {"source": "a calculated one from the Alexandria database", "space_group": "P-1", "cell": {"a": 6.437, "b": 6.73, "c": 8.634, "alpha": 90.23, "beta": 90.11, "gamma": 90.79}, "sites": [["Sr", "1a", 0, 0, 0], ["Cd", "1b", 0, 0, 0.5], ["Sn", "2i", 0.4958, 0.5116, 0.2603], ["Cl", "2i", 0.2024, 0.1812, 0.2711], ["Cl", "2i", 0.2386, 0.1433, 0.732], ["Cl", "2i", 0.2572, 0.683, 0.4756], ["Cl", "2i", 0.2763, 0.6634, 0.0226]]}}, "values": {"formation_energy_eV_per_atom": -1.637, "energy_above_hull_meV_per_atom": 67, "cohesive_energy_eV_per_atom": 3.36, "band_gap_eV": 3.2, "gap_is_direct": false, "least_direct_gap_eV": 3.23, "density_g_per_cm3": 3.48, "volume_Å3_per_atom": 28.65, "magnetic_order": "none", "formation_energy_with_spin_orbit_eV_per_atom": -1.631, "band_gap_with_spin_orbit_eV": 3.17, "least_direct_gap_with_spin_orbit_eV": 3.21, "dimensions_of_bonding": 3, "is_polar": false, "nearest_neighbours_Å": {"Sn–Cl": 2.63, "Cd–Cl": 2.64, "Sr–Cl": 2.86}, "neighbours": {"Sr": "6 Cl (2 at 2.86, 2 at 2.91 and 2 at 2.93 Å) [SrCl₆ octahedron, angles 73 to 107°]", "Cd": "6 Cl (4 at 2.64 and 2 at 2.66 Å) [CdCl₆ octahedron, angles 81 to 99°]", "Sn": "6 Cl at 2.63 to 3.09 Å [SnCl₆ octahedron, uneven bonds, angles 76 to 110°]", "Cl1 and Cl2": "1 Cd at 2.64 to 2.66 Å, 1 Sn at 2.82 to 2.85 Å and 1 Sr at 2.91 to 2.93 Å", "Cl3": "2 Sn at 2.63 and 3.09 Å and 1 Cd at 2.64 Å", "Cl4": "2 Sn at 2.63 and 3.08 Å and 1 Sr at 2.86 Å"}, "lowest_mixture_of_other_formulas": [{"formula": "SrSn2Cl6", "space_group": "Cc", "share_of_atoms": 0.75, "formation_energy_eV_per_atom": -1.795, "structure_is_from": "our own calculations"}, {"formula": "CdCl2", "space_group": "R-3m", "share_of_atoms": 0.25, "formation_energy_eV_per_atom": -1.429, "structure_is_from": "the Materials Project"}], "energy_above_that_mixture_meV_per_atom": 67}, "notes_on_the_results": {"notes": ["DFT reaches this structure both by itself and after a learned potential has taken the relaxation's first steps. No distortion of lower symmetry was looked for, except any that an order of spins or orbitals brings, so the crystal may be unstable against one.", "Through its 6 Cl, Sr shares edges with 2 Cd, and corners with 8 Sn. Through its 6 Cl, Cd shares edges with 2 Sr, and corners with 8 Sn. Through its 6 Cl, Sn shares edges with 2 Sn, and corners with 4 Sr and 4 Cd.", "The formation energy is relative to fcc Sr (ferromagnetic in r²SCAN+rVV10, unlike the real metal; the moments lower that metal by about 8 meV per Sr atom), hcp Cd, grey Sn and Cl₂ molecules.", "No moments survive from a start with parallel spins.", "The band gap is indirect, from a point near k = (0.3, 0.34, −0.51) to a point near k = (0.29, 0.37, 0.04). The least direct gap lies at a point near k = (0.3, 0.29, 0.44). Here k is in the reciprocal axes of the conventional cell."], "on_the_method": {"known_error": "On compounds with a large volume per atom in our tests, it missed measured formation enthalpies by 0.06 eV per atom and volumes by 1.7% on average. Its competing phases and elements may have used any of our builds. Put on one zero, their energies agreed within 0.13 meV per atom in nine of ten, but about one magnetic run in fifty ended in another state."}}, "run_times": {"relaxation_and_ground_state": ["The learned potential PET-MAD, first guess at the structure, which DFT may not use (12 atoms): 19 s on 4 vCPUs (AMD EPYC).", "r²SCAN+rVV10 single point, 3 runs (12 atoms): from 11 s (36 k-points, spin-polarised) to 12 s (120 k-points) on 16 vCPUs (Intel Xeon), summing to 35 s.", "r²SCAN+rVV10 single point (12 atoms, 24 k-points): 27 s on 4 vCPUs (Intel Xeon).", "r²SCAN+rVV10 relaxation, 3 runs (12 atoms): from 6 s (24 k-points, 2 steps) to 23 s (36 k-points, 10 steps) on 16 vCPUs (Intel Xeon), summing to 39 s.", "r²SCAN+rVV10 single point with band energies, 3 runs (12 atoms, 32 k-points): from 13 s (bands at 30 k-points) to 16 s (bands at 84 k-points) on 16 vCPUs (Intel Xeon), summing to 44 s.", "r²SCAN+rVV10+SOC single point with band energies (12 atoms, 24 k-points, bands at 15 k-points): 18 s on 16 vCPUs (Intel Xeon).", "Together these used 39 vCPU-minutes."]}}